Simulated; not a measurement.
{"series": "NiCl2* + H* → NiCl* + HCl* on NiAl(110)", "what_changes": "the layer that covers the face", "about": "These values are gathered from the members' own records, and the series may have further members that aren't given here. A pair of members is compared in the methods that have both. The methods disagree on it if two put it in opposite orders, each by more than any stated margin, and it's otherwise too close to tell if one is within that margin. Signs are counted likewise. A percentage is null where the mean size is within the margin. Agreement between methods doesn't show that they're right.", "quantities": [{"quantity": "the top above the reactants, in eV", "methods_and_checks": ["Plane-wave PAW DFT. rev-vdW-DF2 made the structures and vibrations, from starts that learned potentials proposed, and r²SCAN+rVV10, optB88-vdW and RPBE are single points on those structures. optB88-vdW is close kin to rev-vdW-DF2, so their agreement shows little. RPBE has no dispersion, so it binds large fragments too weakly, to the slab and to each other. A star marks what is adsorbed. Energies are electronic, with no zero-point energy unless they say so. PET-MAD ran with D3 dispersion. A covered cell keeps its whole layer, and no barrier to getting through that is counted. Against 15 barriers of small molecules on Ru, Rh, Ir and NiAl, derived from measurements (three are those of functionals that match molecular beams, one of them RPBE), the mean absolute error was 0.41 eV (46% of the mean size) in rev-vdW-DF2, 0.50 (55%) in r²SCAN+rVV10, 0.35 (39%) in optB88-vdW and 0.16 (18%) in RPBE. On average rev-vdW-DF2 put the 7 from the gas 0.56 eV (77%) too low, the 5 splittings on the surface 0.29 eV (31%) too low and the 3 recombinations 0.28 eV (22%) too high. In rev-vdW-DF2, 29 differences between them of over 0.2 eV (0.87 on average) were 58% off, and 86% had the right sign. So rev-vdW-DF2 missed our pass mark (0.2 eV and 25%, with differences under 50% off and 85% right in sign). RPBE met it. Trends between faces are barely tested. No measured case had a halogen, a precursor or a large ligand, or was on Mo or a silicide. That check is of clean faces. Among spectators only two values were checked, water's binding among O on Ru and CO's barrier to burning among O on Rh (with 0.44 of a layer, against the measured 0.5), and the mean absolute error was 0.18 eV (20% of the mean size) in rev-vdW-DF2, 0.33 (37%) in r²SCAN+rVV10, 0.18 (21%) in optB88-vdW and 0.27 (30%) in RPBE. These are too few for a pass."], "members": [{"member": "none", "rev-vdW-DF2": 1.47, "r²SCAN+rVV10": 1.71, "optB88-vdW": 1.42, "RPBE": 1.18}, {"member": "H*, 12 in the cell, or 12.8 a nm²", "note": "Its own record lists doubts. ", "rev-vdW-DF2": 1.03, "r²SCAN+rVV10": 1.17, "optB88-vdW": 1.05, "RPBE": 0.7}], "agreement": {"margin": 0.05, "all methods but RPBE": {"on_each_member's_sign": {"agree": 2, "disagree": 0}, "on_each_pair's_order": {"agree": 1, "disagree": 0}}, "all methods": {"on_each_member's_sign": {"agree": 2, "disagree": 0}, "on_each_pair's_order": {"agree": 1, "disagree": 0}}, "r²SCAN+rVV10 against rev-vdW-DF2": {"on_each_member's_sign": {"agree": 2, "disagree": 0}, "on_each_pair's_order": {"agree": 1, "disagree": 0}, "mean_difference": 0.19, "mean_absolute_difference_as_percent_of_the_mean_size": 15.2, "mean_absolute_difference_in_changes_between_members_as_percent_of_their_mean_size": 22.7}, "optB88-vdW against rev-vdW-DF2": {"on_each_member's_sign": {"agree": 2, "disagree": 0}, "on_each_pair's_order": {"agree": 1, "disagree": 0}, "mean_difference": -0.015, "mean_absolute_difference_as_percent_of_the_mean_size": 2.8, "mean_absolute_difference_in_changes_between_members_as_percent_of_their_mean_size": 15.9}, "RPBE against rev-vdW-DF2": {"on_each_member's_sign": {"agree": 2, "disagree": 0}, "on_each_pair's_order": {"agree": 1, "disagree": 0}, "mean_difference": -0.31, "mean_absolute_difference_as_percent_of_the_mean_size": 24.8, "mean_absolute_difference_in_changes_between_members_as_percent_of_their_mean_size": 9.1}}}]}